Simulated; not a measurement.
{"formula": "HfTi2", "space_group": "Cmcm", "property": "optical response and colour of a metal", "method": {"name": "r²SCAN", "program": "dft", "known_error": "In our tests on 21 metals, its reflectance near 633 nm missed the measured one by 4 percentage points in the median, but by 19 to 28 in copper, TiN and AuAl₂, and in an earlier test by 38 in VN."}, "notes": ["The spectrum is that of independent particles, without local fields or spin–orbit coupling. The free electrons' damping isn't calculated, but taken as 0.1 eV. The transitions between bands are smeared by 0.1 eV, and their lifetimes, which would smooth peaks and dips, are left out.", "A reflectance is a flat surface's at normal incidence, and the colour is that of its mirror reflection in daylight. They and ε are means over polarisations. The film is free-standing and has that mean ε, and the sunlight is AM1.5G. The sphere is far smaller than the wavelength, and a value for a range is a mean over photon energy. The dip is the lowest clear local minimum from 390 to 750 nm, and its place is only rough.", "The lowest plasmon is taken as the first energy at which ε₁ rises through zero with an ε₂ under 2, or under 5 if that zero is sharp. The strongest peak of energy loss can lie far higher. Over 8 eV ε₁ often grazes zero, so the plasmon can be many eV wide, and another zero could have counted. Its energy hasn't been tested against measurement."], "values": {"unscreened_plasma_energy_of_free_electrons_eV": 3.41, "least_unscreened_plasma_energy_over_polarisations_eV": 2.51, "polarisation_of_plasmon_and_onset": "along a", "lowest_plasmon_eV": 9.56, "interband_onset_eV": null, "reflectance_percent": {"450 nm": 58, "550 nm": 58, "633 nm": 61, "650 nm": 60}, "permittivity_at_633_nm": {"ε1": -1.0, "ε2": 30}, "dip_in_reflectance": {"wavelength_nm": 720, "reflectance_percent": 57}, "interband_ε2": {"0.5 eV": 45, "0.75 eV": 50, "1 eV": 42, "1.25 eV": 35, "1.5 eV": 30, "2 eV": 29, "3 eV": 16, "5 eV": 7.0}, "plasmonic_quality_−ε1/ε2_at_633_nm": 0.03, "colour_CIELAB": {"L*": 81, "a*": 2, "b*": 1, "C*": 2}, "sunlight_absorbed_by_an_opaque_piece_percent": 40, "daylight_through_a_10_nm_film_percent": 18, "width_of_hyperbolic_range_eV": 0.0, "absorption_of_a_small_sphere_in_water_um2_per_um3": {"400 to 700 nm": 12, "700 to 1350 nm": 4.1}, "mean_interband_ε2_from_800_to_2500_nm": 41}, "structure": {"cell": {"a": 3.054, "b": 15.689, "c": 4.76}, "sites": [["Hf", "4c", 0, 0.0606, 0.25], ["Ti", "4c", 0, 0.3832, 0.25], ["Ti", "4c", 0, 0.7265, 0.25]], "relaxed_in": "r²SCAN", "starting_structure": "a calculated one from the Open Quantum Materials Database"}, "ground_state": {"method": "r²SCAN", "program": "dft", "energy_above_hull_meV_per_atom": 55, "magnetic_order": "none"}, "notes_on_the_results": {"notes": ["The free electrons' plasma energy is 3.41 eV (3.9 along a, 2.5 along b and 3.7 along c). The plasmon is given for light polarised along a, where the crystal conducts best. That polarisation's ε₁ first rises through zero at 0.61 eV, but with an ε₂ of 22 that is too damped to count as a plasmon. The lowest zero that is sharp, or has little loss, is the plasmon at 9.56 eV.", "For light polarised along a, the ε₂ of the transitions between bands is already over 1 at 0.3 eV, the lowest energy that is looked at, so no onset is given. A clear window, in which it stays under 1 just above the plasmon, is looked for only where the plasmon lies under 5 eV.", "At 633 nm, by axis, ε is 4.2 + 32i along a, 4.8 + 27i along b and −12 + 31i along c. Depending on the polarisation, it reflects 59% along a, 56% along b and 68% along c, a contrast of 12 points.", "The absorption of a small sphere of it in water has no strong, clear peak between 0.5 and 5 eV, but rises to 74 μm² per μm³ by 5 eV. The sphere's plasmon needs ε₁ near −3.5 and a small ε₂.", "From 0.80 eV to 2.38 eV, ε₁ is negative for one polarisation and positive for another, and that is the widest of several such stretches. But to count as hyperbolic it has to be larger in size than ε₂ in both, and no such range is 0.05 eV wide. Within that stretch it comes nearest at 1.90 eV, where ε is 6.8 + 31i along a, 5.6 + 27i along b and −8.1 + 35i along c.", "The remaining notes are on the crystal's structure and ground state.", "The crystal lies 55 meV per atom above another structure of this formula, one from OQMD in space group P6/mmm."]}, "run_times": {"this_property": ["r²SCAN single point with independent-particle optics (6 atoms, 560 k-points, 280-point k-mesh for the optics, 116 bands, k·p interpolation between the k-points): 96 s on 4 vCPUs (Intel Xeon)."]}}